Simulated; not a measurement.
{"formula": "CaV2O4", "space_group": "P2_1/m", "property": "surface energy and band edges", "of": {"face": "(0 1 0)", "termination": "half a plane of Ca, with 3 O at 1.64 Å beneath it as cut"}, "method": {"name": "r²SCAN+U (U = 1 eV on V) on a slab", "program": "dft"}, "notes": ["The cut leaves half of one plane on each side, and a face that ends in a whole plane can have very different values.", "The cut breaks 19.9 Ca–O (2.32 to 2.39 Å) bonds per nm², for the two new faces together.", "In the slab, the orbitals that have a U started from the crystal's own filling. The free atoms were slightly shaken. The outer ions' other fillings weren't searched, and one may lie lower.", "The slab is bare and stoichiometric. A learned potential (PET-OMat) chose its cut and starting positions, from which r²SCAN+U relaxed it.", "The remaining notes are on the crystal's structure and ground state.", "In our tests on oxides, the gap in r²SCAN with a U missed measured ones by 0.5 eV on average, and was about as often too wide as too narrow.", "r²SCAN+U can choose the wrong magnetic order, or give one to a crystal that really has none."], "caution": "Some of these results are doubtful; see the notes after them.", "values": {"surface_energy_J_per_m2": null, "ionisation_energy_eV": null, "electron_affinity_eV": null}, "structure": {"cell": {"a": 5.117, "b": 11.111, "c": 5.898, "beta": 90.62}, "sites": [["Ca", "2e", 0.1586, 0.25, 0.2589], ["Ca", "2e", 0.5309, 0.25, 0.762], ["V", "2a", 0, 0, 0], ["V", "2c", 0, 0, 0.5], ["V", "4f", 0.4886, 0.5103, 0.7502], ["O", "4f", 0.1557, 0.5995, 0.749], ["O", "4f", 0.18, 0.588, 0.2505], ["O", "4f", 0.3372, 0.104, 0.5133], ["O", "4f", 0.3372, 0.1048, 0.0053]], "relaxed_in": "r²SCAN+U (U = 1 eV on V)", "starting_structure": "a calculated one from the Materials Project", "slab": {"atoms": 56, "thickness_A": 11.1, "surface_cell": {"a": 5.9, "b": 10.23, "gamma": 90.6}}}, "ground_state": {"method": "r²SCAN+U", "program": "dft", "energy_above_hull_meV_per_atom": 23, "magnetic_order": "antiferromagnetic"}, "notes_on_the_results": {"notes": ["Those differ slightly, which adds to the error of any difference between the runs, and can by itself fail a check.", "The slab, or the cell that it's set against, may not have kept the crystal's state of spins and orbitals, since the slab has under a quarter of that cell's gap. So its figures are unreliable, and none is given as a value.", "The remaining notes are on the crystal's structure and ground state.", "The crystal's relaxation began in space group P2_1 with 28 atoms in the primitive cell, and ended within 0.03 Å of the higher symmetry of space group P2_1/m.", "The crystal lies 23 meV per atom above another structure of this formula, one from the Materials Project in space group P2_1/c."], "on_the_method": {"known_error": "None applies, since it gives no value."}}, "run_times": {"this_property": ["The learned potential PET-OMat, first guess at the structure, which DFT may not use (56 atoms): 11 s on 4 vCPUs (AMD EPYC).", "The learned potential PET-OMat, screening and relaxations of candidate slabs, 6 runs: from 9 s (at most 96 atoms) to 8.0 min (at most 200 atoms, 9 faces) on 16 vCPUs, summing to 14 min.", "r²SCAN+U single point, 3 runs (spin-polarised, cell with vacuum): from 21 min (280 atoms, 4 k-points) to 70 min (168 atoms, 30 k-points) on 32 vCPUs (AMD EPYC), summing to 2.3 h.", "r²SCAN+U single point, 12 runs (spin-polarised): from 26 s (56 atoms, 20 k-points) to 21 min (168 atoms, 4 k-points, cell with vacuum) on 16 vCPUs (AMD EPYC), summing to 70 min.", "r²SCAN+U relaxation in a fixed cell, 9 runs (spin-polarised): from 2.2 min (56 atoms, 24 k-points, 6 steps) to 93 min (168 atoms, 6 k-points, cell with vacuum, 39 steps) on 16 vCPUs (AMD EPYC), summing to 2.8 h.", "r²SCAN+U single point, with its SCF unconverged (168 atoms, 4 k-points, spin-polarised, cell with vacuum): 42 min on 32 vCPUs (AMD EPYC).", "r²SCAN+U single point (168 atoms, 4 k-points, spin-polarised, cell with vacuum): 16 h on 32 vCPUs (AMD EPYC).", "r²SCAN+U single point with band energies, 2 runs (spin-polarised): 22 s (56 atoms, 12 k-points, bands at 1 k-point) and 16 min (168 atoms, 9 k-points, bands at 14 k-points, cell with vacuum) on 16 vCPUs (AMD EPYC).", "HSE06 single point with band energies (56 atoms, 12 k-points, bands at 2 k-points, spin-polarised): 1.9 min on 32 vCPUs (AMD EPYC).", "Together these used 677 vCPU-hours.", "These runs were for 4 cuts of its faces together."]}}